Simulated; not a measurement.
{"formula": "YOF", "space_group": "R-3m", "property": "a dopant's or impurity's charge states, levels and formation energy", "of": {"defect": "Se on F's site"}, "series": ["Guests on F's site in YOF (R-3m)", "Se on F's site in different crystals"], "results": {"r²SCAN": {"method": {"name": "r²SCAN supercell at one k-point, searched from several starting structures in PBEsol, corrected for its size, and set against HSE06's band edges, with the energies of the states that are stable or nearly so from a larger supercell of 132 atoms", "program": "VASP 6.6.1 for the supercells and the alignment of the band edges, and our DFT code for the host's permittivities, gap in HSE06 and competing phases, with our own scripts for the search, the relaxations and the size correction", "known_error": "As it's run here, 23 levels of single acceptors were 0.20 eV from measured ones on average, or 48% of their mean depth, and mostly too deep. It gave no value for 1 more, which may be the harder ones. The tests of the method as it's run here weren't blind: the calculation, and our rules for which values count, were refined after results on those cases had been seen, though nothing was fitted to them. With earlier builds and no larger supercell, a blind test missed our pass mark on 15 acceptors, whose depths were 0.20 eV from measured ones on average (75% of the mean depth), and mostly too large. Formation energies were checked only for 8 interstitial 3d metals in Si, and were 0.43 eV (16%) from measured ones on average, and mostly too low.", "formation_energies": "They are VASP's, all lowered by 0.09 eV, which is our DFT code's difference from it on single points at a charge of −1, each with its own elements. That is because VASP's PAW files here are lighter. At a charge of +5 the shifted energy still lies about 0.13 eV above our DFT code's."}, "values": {"host_band_gap_in_HSE06_eV": 6.64, "stable_charges": [5, 3, 1, -1], "further_charges_may_be_stable": true, "transition_levels": [{"charges": "+5/+3", "above_valence_band_eV": 1.77, "below_conduction_band_eV": 4.87}, {"charges": "+3/+1", "above_valence_band_eV": 1.83, "below_conduction_band_eV": 4.81}, {"charges": "+1/-1", "above_valence_band_eV": 2.56, "below_conduction_band_eV": 4.08}], "formation_energy_with_fermi_level_at_valence_band_top_eV": {"+5": -5.19, "+4": -3.06, "+3": -1.65, "+2": 0.38, "+1": 2.02, "0": 4.66, "-1": 7.13}, "formation_energy_with_fermi_level_in_mid_gap_eV": 3.81, "growth_for_these_energies": {"favours_the_defect": "most", "chemical_potentials_from_elements_at_0_K_eV": {"Se": 0.0, "F": -4.08}, "in_equilibrium_with": ["elemental Se", "solid Y₂O₂Se from the Materials Project"]}, "capture_of_a_carrier": {"charge_before": 0, "captures": "electron", "zero_phonon_line_eV": 4.17, "relaxation_energy_eV": 1.21, "mean_phonon_energy_meV": 52, "huang_rhys_factor": 23.1, "classical_barrier_to_nonradiative_capture_eV": 1.82, "emission_peak_if_radiative_eV": 2.97, "emission_width_at_300_K_eV": 0.68}}, "bader_charges": {"method": "Bader's partition of r²SCAN's density in our DFT code, on VASP's structures and spins, in units of e. They are usually much smaller than formal charges.", "by_the_cell's_charge": {"+5": {"guest": 1.86, "atom_that_it_replaces": -0.85, "nearest_neighbours": [{"element": "O", "count": 3, "mean_charge": -1.21, "in_the_perfect_crystal": -1.44}]}, "+3": {"guest": 0.76, "atom_that_it_replaces": -0.85, "nearest_neighbours": [{"element": "O", "count": 2, "mean_charge": -1.22, "in_the_perfect_crystal": -1.44}]}, "+1": {"guest": -0.19, "atom_that_it_replaces": -0.85, "nearest_neighbours": [{"element": "O", "count": 1, "mean_charge": -1.2, "in_the_perfect_crystal": -1.44}]}, "−1": {"guest": -1.21, "atom_that_it_replaces": -0.85, "nearest_neighbours": [{"element": "Y", "count": 4, "mean_charge": 2.19, "in_the_perfect_crystal": 2.29}, {"element": "O", "count": 3, "mean_charge": -1.43, "in_the_perfect_crystal": -1.44}, {"element": "F", "count": 3, "mean_charge": -0.85, "in_the_perfect_crystal": -0.85}]}}}, "second_code": {"method": "Our DFT code repeated the stable states in r²SCAN as single points on VASP's structures and spins, with its own PAW files and its own energies of the elements. It then searched each for a lower electronic state, with the spin free and the atoms held. The structures, the band edges, any change in a larger supercell and any hydrogen-like estimate are taken from the first calculation, so those aren't checked.", "levels_above_valence_band": {"(+5/+3)": {"VASP_eV": 1.77, "dft_eV": 1.81, "difference_as_percent_of_the_gap": 0.6}, "(+3/+1)": {"VASP_eV": 1.83, "dft_eV": 1.85, "difference_as_percent_of_the_gap": 0.3}, "(+1/−1)": {"VASP_eV": 2.56, "dft_eV": 2.56, "difference_as_percent_of_the_gap": 0.0}}, "formation_energy_from_the_elements_in_mid_gap": {"VASP_eV": 7.99, "dft_eV": 7.89, "difference_as_percent": -1.2}, "search_by_charge": {"+5": "It found no state more than 0.05 eV lower.", "+3": "It found no state more than 0.05 eV lower.", "+1": "It found no state more than 0.05 eV lower.", "−1": "It found no state more than 0.05 eV lower."}}, "g0w0": {"method": "Our DFT code ran G₀W₀ from r²SCAN, without spin–orbit coupling, on the host's own cell, with a k-mesh of 8×8×4, and on the defect's closed shells, with the supercell's 66 sites and one k-point. A closed shell's quasiparticle gives the level with the atoms held, and our own code corrects that for the cell's size, taking its charge as a point. VASP's energy of the relaxation that follows is added where an electron leaves, and subtracted where one arrives. A level that takes several electrons at once is the mean of its steps. These levels weren't converged in the cell's size or checked against measurements, and a d or f level can depend strongly on the functional from which G₀W₀ starts.", "host's_gap_eV": 7.62, "levels": {"(+5/+3)": {"r²SCAN's_level_as_percent_of_HSE06's_gap": 27, "G₀W₀'s_level_above_its_valence_band_eV": 2.04, "as_percent_of_its_gap": 27, "steps": [{"from_charge": 5, "to_charge": 4, "G₀W₀'s_level_with_the_atoms_held_eV": 4.67, "r²SCAN's_relaxation_energy_eV": 2.11, "change_in_a_larger_supercell_eV": -0.04}, {"from_charge": 3, "to_charge": 4, "G₀W₀'s_level_with_the_atoms_held_eV": 0.28, "r²SCAN's_relaxation_energy_eV": 1.28}]}, "(+3/+1)": {"r²SCAN's_level_as_percent_of_HSE06's_gap": 28, "G₀W₀'s_level_above_its_valence_band_eV": 2.13, "as_percent_of_its_gap": 28, "steps": [{"from_charge": 3, "to_charge": 2, "G₀W₀'s_level_with_the_atoms_held_eV": 5.15, "r²SCAN's_relaxation_energy_eV": 2.83, "change_in_a_larger_supercell_eV": 0.15}, {"from_charge": 1, "to_charge": 2, "G₀W₀'s_level_with_the_atoms_held_eV": 0.79, "r²SCAN's_relaxation_energy_eV": 1.1, "change_in_a_larger_supercell_eV": -0.11}]}, "(+1/−1)": {"r²SCAN's_level_as_percent_of_HSE06's_gap": 39, "G₀W₀'s_level_above_its_valence_band_eV": 2.97, "as_percent_of_its_gap": 39, "steps": [{"from_charge": 1, "to_charge": 0, "G₀W₀'s_level_with_the_atoms_held_eV": 5.58, "r²SCAN's_relaxation_energy_eV": 2.4, "change_in_a_larger_supercell_eV": -0.04}, {"from_charge": -1, "to_charge": 0, "G₀W₀'s_level_with_the_atoms_held_eV": 1.96, "r²SCAN's_relaxation_energy_eV": 0.92, "change_in_a_larger_supercell_eV": -0.08}]}}}}, "HSE06": {"method": {"name": "HSE06 supercell at one k-point, with the atoms relaxed from where r²SCAN left them after a search in PBEsol, and corrected for its size, with r²SCAN's changes of energy in a larger supercell of 132 atoms", "program": "Our DFT code, after the semilocal runs in VASP 6.6.1, with our own scripts for the search, the relaxations and the size correction", "known_error": "As it's run here, 22 levels of single acceptors were 0.12 eV from measured ones on average, or 29% of their mean depth. It gave no value for 2 more, which may be the harder ones. The tests of the method as it's run here weren't blind: the calculation, and our rules for which values count, were refined after results on those cases had been seen, though nothing was fitted to them."}, "values": {"host_band_gap_eV": 6.64, "stable_charges": [5, 1, -1], "further_charges_may_be_stable": true, "transition_levels": [{"charges": "+5/+1", "above_valence_band_eV": 1.92, "below_conduction_band_eV": 4.72}, {"charges": "+1/-1", "above_valence_band_eV": 2.63, "below_conduction_band_eV": 4.01}]}}, "DD-RSH-CAM": {"method": {"name": "DD-RSH-CAM supercell at one k-point, with the atoms relaxed from where r²SCAN left them after a search in PBEsol, and corrected for its size, with r²SCAN's changes of energy in a larger supercell of 132 atoms", "program": "Our DFT code, after the semilocal runs in VASP 6.6.1, with our own scripts for the search, the relaxations and the size correction", "known_error": "As it's run here, 20 levels of single acceptors were 0.53 eV from measured ones on average, or 122% of their mean depth, and mostly too deep. We count that as a miss. It gave no value for 4 more, which may be the harder ones. The tests of the method as it's run here weren't blind: the calculation, and our rules for which values count, were refined after results on those cases had been seen, though nothing was fitted to them."}, "values": {"host_band_gap_eV": 8.52, "stable_charges": [5, 1, -1], "further_charges_may_be_stable": true, "transition_levels": [{"charges": "+5/+1", "above_valence_band_eV": 3.14, "below_conduction_band_eV": 5.38}, {"charges": "+1/-1", "above_valence_band_eV": 3.79, "below_conduction_band_eV": 4.74}]}}}, "agreement": "The functionals r²SCAN, HSE06 and DD-RSH-CAM agree that this defect can turn positive (a donor level) or negative (an acceptor level), but not on its charges: in r²SCAN it is stable at a charge of +5, +3, +1 and −1; in HSE06 and DD-RSH-CAM at +5, +1 and −1. A level counts here however deep it is, and needn't dope the crystal. Further charges may be stable in each. Of the levels that can be compared, (+5/+1) differs most: HSE06 and DD-RSH-CAM put it 29% and 37% of the way up their gaps, and differ by 8% of the gap. These results aren't independent: the hybrids start from r²SCAN's structures and spins, or from each other's, and try no other charge, and r²SCAN takes HSE06's band edges.", "formation_energy_from_the_elements_in_mid_gap": {"about": "The guest comes from its element at 0 K, and any atom that it replaces returns to its own, so no compound limits their chemical potentials. The Fermi level is in the middle of HSE06's gap, and each method has its own lowest charge there. The elements have r²SCAN's structures and magnetic orders in each method, but for weak moments and moves worth under 0.05 eV, and any change that r²SCAN found in a larger supercell is added in each. Unless it's noted otherwise, the r²SCAN and rev-vdW-DF2 values are VASP's, shifted by our DFT code's difference from it on single points in r²SCAN. The HSE06 value comes from the same code and supercells as its levels, with no dispersion forces. The rev-vdW-DF2 value comes from single points in VASP on r²SCAN's structures and spins, at each charge within 0.5 eV of the lowest in r²SCAN. HSE06's and rev-vdW-DF2's formation energies haven't been checked against measurements.", "r²SCAN": {"program": "VASP, shifted towards our DFT code", "charge": -1, "energy_eV": 7.89}, "HSE06": {"program": "our DFT code", "charge": -1, "energy_eV": 7.68, "by_charge_with_fermi_level_at_valence_band_top_eV": {"+5": -1.94, "+1": 5.75, "−1": 11.0}}, "rev-vdW-DF2": {"program": "VASP, shifted towards our DFT code", "charge": -1, "energy_eV": 7.67}, "agreement": {"on_the_sign": "they agree", "spread_eV": 0.22, "spread_as_percent_of_the_mean_size": 3}}, "explaining_quantities": {"about": "These are for the first supercell, and the charges that came out stable, except those whose energy is only an estimate. Each functional relaxes from the last one's structure, and stops once it's predicted to gain under 8 meV more (16 in r²SCAN, after its first step), so distances may be a few hundredths of an Å off its own minimum, or still the last one's. One k-point can split bonds that should be equal, by as much as 6% for a soft centre in a narrow gap, and so a splitting of that size doesn't show a real distortion. A guest's move off its site may be false too. Orbitals are Kohn–Sham ones at the supercell's one k-point, which misses the band edges, and count from that functional's own valence-band top with no correction for the cell's charge, so they aren't transition levels. The nearest atoms needn't all be bonded.", "host_band_edges_on_r²SCAN's_structure_with_the_mean_potentials_aligned": {"r²SCAN": {"valence_band_top_eV": 0.0, "conduction_band_bottom_eV": 5.5}, "HSE06": {"valence_band_top_eV": -0.74, "conduction_band_bottom_eV": 5.89}}, "host_static_permittivity_in_r²SCAN_principal_values": [11.8, 12.6, 12.6], "r²SCAN": {"moments_and_shares": "within VASP's atomic spheres", "nearest_atoms_of_the_replaced_atom_Å": {"Y": [2.42, 2.43, 2.43, 2.43], "F": [2.58, 2.58, 2.58], "O": [2.72, 2.72, 2.72]}, "by_charge": {"+5": {"nearest_atoms_Å": {"O": [1.76, 1.76, 1.79, 2.52, 2.58, 2.61], "F": [2.79], "Y": [2.81, 2.95, 2.96]}, "guest_off_its_site_Å": 2.25, "largest_move_of_a_host_atom_Å": 0.82, "the_cell's_moment_μB": 0, "highest_filled_orbital": {"eV": -0.03, "percent_on_the_guest": 0}, "lowest_empty_orbital": {"eV": 3.96, "percent_on_the_guest": 39}}, "+3": {"nearest_atoms_Å": {"O": [1.89, 1.9, 2.4, 2.47, 2.63, 2.64], "Y": [2.73, 2.77, 2.82, 2.84]}, "guest_off_its_site_Å": 2.16, "largest_move_of_a_host_atom_Å": 0.5, "the_cell's_moment_μB": 0, "highest_filled_orbital": {"eV": 1.01, "percent_on_the_guest": 31}, "lowest_empty_orbital": {"eV": 3.91, "percent_on_the_guest": 38}}, "+1": {"nearest_atoms_Å": {"O": [1.89, 3.06, 3.06], "Y": [2.57, 2.57, 2.83, 3.0], "F": [2.71, 2.75, 2.77]}, "guest_off_its_site_Å": 0.66, "largest_move_of_a_host_atom_Å": 0.45, "the_cell's_moment_μB": 0, "highest_filled_orbital": {"eV": 1.05, "percent_on_the_guest": 42}, "lowest_empty_orbital": {"eV": 3.61, "percent_on_the_guest": 39}}, "-1": {"nearest_atoms_Å": {"Y": [2.58, 2.61, 2.61, 2.62], "F": [2.77, 2.78, 2.78], "O": [2.92, 2.95, 2.96]}, "guest_off_its_site_Å": 0.14, "largest_move_of_a_host_atom_Å": 0.3, "the_cell's_moment_μB": 0, "highest_filled_orbital": {"eV": 1.59, "percent_on_the_guest": 46}, "lowest_empty_orbital": {"eV": 5.58, "percent_on_the_guest": 0}}}}, "HSE06": {"moments_and_shares": "Hirshfeld's and Voronoi's, in our DFT code", "nearest_atoms_of_the_replaced_atom_Å": {"Y": [2.43, 2.43, 2.43, 2.43], "F": [2.59, 2.59, 2.59], "O": [2.72, 2.72, 2.72]}, "by_charge": {"+5": {"nearest_atoms_Å": {"O": [1.72, 1.73, 1.75, 2.53, 2.59, 2.62], "F": [2.79], "Y": [2.79, 2.96, 2.97]}, "guest_off_its_site_Å": 2.24, "largest_move_of_a_host_atom_Å": 0.83, "the_cell's_moment_μB": 0, "highest_filled_orbital": {"eV": 0.05, "percent_on_the_guest": 14}, "lowest_empty_orbital": {"eV": 5.54, "percent_on_the_guest": 35}}, "+1": {"nearest_atoms_Å": {"O": [1.86, 3.07, 3.07], "Y": [2.57, 2.58, 2.84, 3.01], "F": [2.71, 2.75, 2.8]}, "guest_off_its_site_Å": 0.68, "largest_move_of_a_host_atom_Å": 0.45, "the_cell's_moment_μB": 0, "highest_filled_orbital": {"eV": 1.28, "percent_on_the_guest": 51}, "lowest_empty_orbital": {"eV": 5.03, "percent_on_the_guest": 42}}, "-1": {"nearest_atoms_Å": {"Y": [2.56, 2.62, 2.62, 2.62], "F": [2.77, 2.79, 2.8], "O": [2.92, 2.96, 2.97]}, "guest_off_its_site_Å": 0.15, "largest_move_of_a_host_atom_Å": 0.29, "the_cell's_moment_μB": 0, "highest_filled_orbital": {"eV": 1.81, "percent_on_the_guest": 56}, "lowest_empty_orbital": {"eV": 6.71, "percent_on_the_guest": 1}}}}, "DD-RSH-CAM": {"moments_and_shares": "Hirshfeld's and Voronoi's, in our DFT code", "nearest_atoms_of_the_replaced_atom_Å": {"Y": [2.43, 2.43, 2.43, 2.43], "F": [2.59, 2.59, 2.59], "O": [2.72, 2.72, 2.72]}, "by_charge": {"+5": {"nearest_atoms_Å": {"O": [1.69, 1.7, 1.71, 2.6, 2.64, 2.67], "Y": [2.78, 2.97, 2.98], "F": [2.79]}, "guest_off_its_site_Å": 2.25, "largest_move_of_a_host_atom_Å": 0.84, "the_cell's_moment_μB": 0, "highest_filled_orbital": {"eV": 0.18, "percent_on_the_guest": 18}, "lowest_empty_orbital": {"eV": 7.66, "percent_on_the_guest": 33}}, "+1": {"nearest_atoms_Å": {"O": [1.83, 3.09, 3.1], "Y": [2.58, 2.59, 2.85, 3.04], "F": [2.73, 2.77, 2.84]}, "guest_off_its_site_Å": 0.71, "largest_move_of_a_host_atom_Å": 0.46, "the_cell's_moment_μB": 0, "highest_filled_orbital": {"eV": 1.59, "percent_on_the_guest": 56}, "lowest_empty_orbital": {"eV": 7.05, "percent_on_the_guest": 40}}, "-1": {"nearest_atoms_Å": {"Y": [2.58, 2.63, 2.64, 2.64], "F": [2.79, 2.8, 2.82], "O": [2.94, 2.97, 2.98]}, "guest_off_its_site_Å": 0.16, "largest_move_of_a_host_atom_Å": 0.31, "the_cell's_moment_μB": 0, "highest_filled_orbital": {"eV": 2.15, "percent_on_the_guest": 60}, "lowest_empty_orbital": {"eV": 8.59, "percent_on_the_guest": 1}}}}}, "structure": {"host": {"relaxed_in": "r²SCAN", "relaxed_by": "our DFT code", "cell": {"a": 3.796, "c": 18.899}, "sites": [["Y", "6c", 0, 0, 0.2415], ["O", "6c", 0, 0, 0.1213], ["F", "6c", 0, 0, 0.3695]], "starting_structure": "a measured one from the Crystallography Open Database"}, "defect_in_r²SCAN": {"supercell_vectors_Å": [[7.592, -6.575, 0.0], [-7.592, -2.192, 6.3], [-1.898, -7.671, -6.3]], "the_16_nearest_atoms_from_the_guest_by_charge_Å": {"+5": [["O", 1.28, 0.47, -1.11], ["O", -1.34, 0.48, -1.05], ["O", 0.02, 1.58, 0.84], ["O", -0.02, -2.41, -0.72], ["O", 1.95, -1.33, 1.04], ["O", -1.97, -1.36, 1.05], ["F", -0.03, -0.27, 2.78], ["Y", -0.04, 2.32, -1.57], ["Y", -2.09, 0.68, 1.97], ["Y", 2.05, 0.68, 2.03], ["Y", 2.06, -1.72, -1.27], ["Y", -2.11, -1.72, -1.25], ["Y", -0.03, -2.56, 1.71], ["F", -0.02, 1.84, -3.7], ["F", 1.73, -1.4, -3.5], ["O", 3.64, 1.74, 1.05]], "+3": [["O", 1.51, 0.91, -0.68], ["O", -1.51, 0.96, -0.64], ["O", -1.8, -1.18, 1.08], ["O", 1.88, -1.17, 1.1], ["O", 0.05, 2.36, 1.16], ["O", 0.06, -2.58, -0.56], ["Y", -1.96, -1.5, -1.17], ["Y", 2.04, -1.48, -1.16], ["Y", -1.81, 1.09, 1.86], ["Y", 1.87, 1.07, 1.86], ["Y", 0.03, 2.57, -1.21], ["F", 0.01, 0.04, 2.89], ["Y", 0.04, -2.47, 1.76], ["F", 0.03, 1.86, -3.36], ["F", -1.59, -1.12, -3.35], ["F", 1.72, -1.12, -3.37]], "+1": [["O", 1.15, 0.68, 1.34], ["Y", 1.52, -1.78, 1.07], ["Y", -0.77, 2.17, 1.14], ["F", -0.64, 1.92, -1.81], ["F", 1.52, -1.67, -1.56], ["F", -2.07, -1.3, -1.3], ["Y", -0.55, -0.28, -2.76], ["Y", -2.42, -1.44, 1.03], ["O", -0.52, -2.59, 1.53], ["O", -2.48, 0.79, 1.6], ["F", 1.19, 2.95, -0.07], ["F", 3.18, -0.41, -0.02], ["O", 1.38, 0.72, -3.15], ["Y", 3.2, 1.87, 0.85], ["O", 1.41, -1.46, 3.24], ["F", -2.46, 2.93, -0.15]], "-1": [["Y", -0.02, -0.01, -2.58], ["Y", 1.94, -1.14, 1.33], ["Y", -0.02, 2.26, 1.31], ["Y", -1.96, -1.12, 1.32], ["F", -0.01, 2.41, -1.36], ["F", -2.07, -1.17, -1.43], ["F", 2.08, -1.22, -1.39], ["O", -0.01, -2.24, 1.87], ["O", 1.96, 1.13, 1.89], ["O", -1.98, 1.13, 1.89], ["O", 1.88, 1.09, -2.92], ["O", 0.02, -2.19, -2.93], ["O", -1.9, 1.1, -2.95], ["F", -1.9, -3.24, 0.16], ["F", 1.87, 3.26, 0.18], ["F", 3.76, -0.03, 0.18]]}}}, "notes": {"on all the methods": ["Charges from +5 to −1 were calculated, in a supercell of 66 atoms whose images lie 10.0 Å apart. There, at one mean-value k-point, away from Γ, VASP relaxed 123 defect structures with PBEsol, and then, with r²SCAN, the best at each charge that the defect held. A relaxation stops, often at its first step in the second functional, once it is predicted to gain under 4 meV more in the first or 8 meV in the second (16 after its first step), and that gain is counted. One that runs out of steps may have up to 50 meV left. The size correction (after Kumagai and Oba) uses a static permittivity of 11.8 to 12.6 by axis. Of the structures in PBEsol, 76 began from random distortions, at charges of +5, +4, +3, +2, +1, 0 and −1. Where PBEsol left other forms near the best there, the lowest few were relaxed in r²SCAN too. Last, ten in PBEsol began from the best structure of a nearby charge. That stage, with its finds carried to nearby charges, lowered the first supercell's own state by 0.19 eV at +2. Since the first supercell's size can decide between close structures, one more of them, at a charge of +1, was relaxed in r²SCAN in a larger one too. No clearly lower state came of that.", "No charge more positive than +5 was calculated, though it may reach one, so a level may be missing, and the formation energy too high.", "Only the nearest neighbours are listed, so longer bonds may be left out.", "Every value leaves out spin–orbit coupling, which in r²SCAN hardly changes the host's gap.", "The host was relaxed with its symmetry kept. On a coarser k-mesh that both codes took, VASP's gap with the supercell's PAW files differs from our DFT code's in HSE06 by −0.002 eV (+0.0%), and in DD-RSH-CAM by +0.013 eV (+0.2%).", "DD-RSH-CAM's share of exact exchange comes from the electronic permittivity in r²SCAN, and wasn't made self-consistent. Fitted to the screening in the random-phase approximation on r²SCAN's bands, its inverse range is 1.47 Å⁻¹.", "The search can still miss a lower structure. In 91 settled defects of a random sample, twelve further random starting structures at each charge that they held lowered the least energy at some Fermi level by over 0.1 eV in 11, in r²SCAN's first supercell. The median of those falls was 0.4 eV (17% of the gap), and the largest 1.9 eV. Counting unstable charges too, 27 of 424 states fell by over 0.1 eV. This record's values include no such further random structures.", "At a charge of +2, the stage with random starts replaced the search's earlier state, for a gain of under 0.5 eV. That earlier state didn't go on to any larger supercell or hybrid, where it could be the lower. ", "To scale any error here, 0.1 eV is 1.5% of this crystal's gap in HSE06. The tests and other runs of ours that the methods' notes cite mostly used earlier builds of the programs."], "on r²SCAN": ["Aligned by the mean electrostatic potential, HSE06's valence-band top lies 0.74 eV below r²SCAN's, and its conduction-band bottom 0.39 eV above r²SCAN's, whose gap is 5.50 eV with the supercell's settings. Unless it is said below, a deep level stays put while those edges move, so its depth changes by that edge's shift.", "With r²SCAN, VASP also relaxed the states that are stable or nearly so in a larger supercell, of 132 atoms whose images lie 12.8 Å apart, and corrected them likewise. That changed their energies by −0.01 eV at +5, −0.06 eV at +4, −0.05 eV at +3, +0.09 eV at +2, −0.02 eV at +1, −0.06 eV at 0 and −0.14 eV at −1. The results include those changes, while the structures and the relaxation that follows a capture are the first cell's. Any other charge takes the change of the nearest one that was repeated. Counting from the valence-band top, the first cell alone gave (+5/+3) at 1.79 eV; (+3/+1) at 1.81 eV; (+1/−1) at 2.62 eV. A still larger cell might move the formation energy by up to as much again, either way.", "The level (+5/+3) takes more than one electron at once (negative U), and there the charge +4 lies 0.35 eV higher. The level (+3/+1) takes more than one electron at once (negative U), and there the charge +2 lies 0.20 eV higher. The level (+1/−1) takes more than one electron at once, but there the charge 0 lies 0.09 eV higher, so near that a negative U isn't shown.", "At a charge of −1, it has 4 Y at 2.58 to 2.62 Å, 3 F at 2.78 Å and 3 O at 2.92 to 2.96 Å, where F had 4 Y at 2.43 Å, 3 F at 2.58 Å and 3 O at 2.72 Å. At a charge of +1, it has 1 O at 1.89 Å, 2 Y at 2.57 Å and 3 F at 2.71 to 2.77 Å, where F had 4 Y at 2.43 Å, 3 F at 2.58 Å and 3 O at 2.72 Å (of which 2 Y are now 2.83 to 3.00 Å away and 2 O are now 3.06 Å away), and lies 0.7 Å off the site. At a charge of +3, it has 3 O at 1.89 to 2.64 Å, where F had 4 Y at 2.43 Å, 3 F at 2.58 Å and 3 O at 2.72 Å (of which 4 Y are now 2.73 to 4.66 Å away and 3 F are now 3.84 to 3.95 Å away), and lies 2.2 Å off the site. At a charge of +5, it has 4 O at 1.76 to 2.52 Å, where F had 4 Y at 2.43 Å, 3 F at 2.58 Å and 3 O at 2.72 Å (of which 4 Y are now 2.81 to 4.74 Å away and 3 F are now 4.13 to 4.20 Å away), and lies 2.3 Å off the site, and 2 O atoms have moved 0.8 Å towards the defect's site.", "At a charge of 0 the defect can capture an electron from the conduction-band bottom, which frees 4.17 eV. The atoms then move, by 2.7 amu^½ Å in mass-weighted distance, and give 1.21 eV to phonons, so the emission peaks at 2.97 eV. Of that relaxation, 0.43 eV is the correction for the cell's size, mostly for the ions' polarisation beyond it. The motion and its forces are only those within the cell. By the forces that set off that motion, the phonons' mean energy is 52 meV, and so the Huang–Rhys factor is 23. That makes the band 0.59 eV wide at half its height in the cold, and 0.68 eV at 300 K. The two states' parabolas cross 1.8 eV up, which is the classical barrier to capture without light. Any error in HSE06's gap passes into these energies. This capture is at the level (0/−1), 2.47 eV above the valence-band top and 4.17 eV below the conduction-band bottom. That isn't among the levels above, since the state at a charge of 0 misses being stable by 0.09 eV where it comes nearest. In that state, with one unpaired electron and 76% of the atoms' spin on one Se and one O, it has 3 O at 2.62 to 2.96 Å, 4 Y at 2.63 to 2.71 Å and 3 F at 2.74 Å, where F had 4 Y at 2.43 Å, 3 F at 2.58 Å and 3 O at 2.72 Å. Stiff modes rule the phonons' mean energy, so the Huang–Rhys factor is a lower bound. The electron is taken from its band's edge, though by this method it first traps itself in this crystal, by perhaps 0.66 eV, which would lower the zero-phonon line by as much. In our tests of an earlier version of this method in GaN, emission peaks were 0.15 to 0.9 eV too low, or 4 to 26% of its gap.", "At a charge of +5 the correction for the cell's size is 4.3 eV. It takes the charge as a point, and hasn't been tested here at so high a charge, so what rests on that state is less sure than usual.", "F₂ and O₂ are taken as no richer than at 1000 K and 1 bar, and all else is at 0 K. With the Fermi level less than 1.04 eV above the valence-band top its energy is below zero, so it would form until it had pushed the Fermi level back.", "The size correction reaches 4.3 eV in the first supercell, so the energy at a charge of +5, +4 and +3 is less sure. HSE06 often makes so wide a gap too narrow, by a few tenths of an eV or, in the widest, by over 2 eV, so levels may lie further from one edge or both than is given, and one just inside the true gap may be missed. The edges' error also passes into the formation energies of charged states, and of those with a shallow or localised carrier.", "The chemical potentials rest on energies at 0 K in r²SCAN, by our DFT code, of the elements, the host and any competing phases, each relaxed within its symmetry and searched for lower magnetic states in small cells. Those phases were picked from lists of known and predicted crystals by earlier calculations and learned potentials' estimates, so one may have been missed. Unmeasured cells that seem to be only the host with a little of the guest weren't counted.", "The potentials depend on a compound of which our lists have no measured structure. If it isn't really so stable, the defect would usually cost less.", "At a charge of +3 and +5 it has moved so far that it is really an interstitial beside a vacancy."], "on HSE06": ["Our DFT code then relaxed the perfect cell and seven of the defect's structures in HSE06, on the same lattice. The perfect cell's atoms moved by up to 0.01 Å, which gained 0.02 eV, and the defect's structures were given the same moves beforehand. The valence-band top and the gap of 6.64 eV are HSE06's by our DFT code for the crystal's own cell, whose atoms were relaxed likewise, but on a k-mesh and with its symmetry kept. That hardly changed the gap.", "At each structure's end our DFT code searched for a lower electronic state, with the net spin free. The atoms were held in that search, so it can miss a state that is lower only once they have moved. For the states that count it found none more than 0.03 eV lower.", "With r²SCAN, VASP also relaxed the states that are stable or nearly so in a larger supercell, of 132 atoms whose images lie 12.8 Å apart, and corrected them likewise. That changed their energies by −0.01 eV at +5, −0.06 eV at +4, −0.05 eV at +3, +0.09 eV at +2, −0.02 eV at +1, −0.06 eV at 0 and −0.14 eV at −1. HSE06 wasn't run in that cell, and its energies at those charges are given the same changes. Any other charge takes the change of the nearest one that was repeated.", "As the Fermi level rises through the gap, the defect's charge goes from +5 to +1, then −1. (+5/+1) lies 1.92 eV above the valence-band top and 4.72 eV below the conduction-band bottom. It takes more than one electron at once (negative U), and there the charge +4 lies 0.52 eV higher, +3 lies 0.01 eV higher and +2 lies 0.41 eV higher. (+1/−1) lies 2.63 eV above the valence-band top and 4.01 eV below the conduction-band bottom. It takes more than one electron at once (negative U), and there the charge 0 lies 0.21 eV higher.", "Counting from the valence-band top, the study from r²SCAN's energies, in the same gap, has (+5/+3) at 1.77 eV; (+3/+1) at 1.83 eV; (+1/−1) at 2.56 eV.", "At a charge of −1, it has 4 Y at 2.56 to 2.62 Å, 3 F at 2.79 Å and 3 O at 2.92 to 2.97 Å, where F had 4 Y at 2.43 Å, 3 F at 2.59 Å and 3 O at 2.72 Å. At a charge of +1, it has 1 O at 1.86 Å, 2 Y at 2.58 Å and 2 F at 2.71 to 2.75 Å, where F had 4 Y at 2.43 Å, 3 F at 2.59 Å and 3 O at 2.72 Å (of which 2 Y are now 2.84 to 3.01 Å away, 2 O are now 3.07 Å away and 1 F is now 2.80 Å away), and lies 0.7 Å off the site. At a charge of +5, it has 4 O at 1.72 to 2.53 Å, where F had 4 Y at 2.43 Å, 3 F at 2.59 Å and 3 O at 2.72 Å (of which 4 Y are now 2.79 to 4.74 Å away and 3 F are now 4.11 to 4.18 Å away), and lies 2.2 Å off the site, and 2 O atoms have moved 0.8 Å towards the defect's site.", "At a charge of +3 it can rearrange, but the best such structure that was found misses being stable by 0.01 eV where it comes nearest: it has 3 O at 1.83 to 2.67 Å, where F had 4 Y at 2.43 Å, 3 F at 2.59 Å and 3 O at 2.72 Å (of which 4 Y are now 2.75 to 4.66 Å away and 3 F are now 3.83 to 3.94 Å away), and lies 2.1 Å off the site.", "The defect's own relaxation in HSE06 gained 0.09 eV at +5, 0.07 eV at +4, 0.07 eV at +3, 0.02 eV at +2, 0.02 eV at +1, 0.02 eV at 0 and 0.01 eV at −1.", "The following capture's numbers are only for information, and aren't settled, since one of its two states isn't counted as stable. At a charge of 0 the defect can capture an electron from the conduction-band bottom, which frees 4.22 eV. The atoms then move, by 2.9 amu^½ Å in mass-weighted distance, and give 1.26 eV to phonons, so the emission peaks at 2.96 eV. Of that relaxation, 0.44 eV is the correction for the cell's size, mostly for the ions' polarisation beyond it. The motion and its forces are only those within the cell. By the forces that set off that motion, the phonons' mean energy is 53 meV, and so the Huang–Rhys factor is 24. That makes the band 0.61 eV wide at half its height in the cold, and 0.69 eV at 300 K. The two states' parabolas cross 1.7 eV up, which is the classical barrier to capture without light. Any error in HSE06's gap passes into these energies. This capture is at the level (0/−1), 2.42 eV above the valence-band top and 4.22 eV below the conduction-band bottom. That isn't among the levels above, since the state at a charge of 0 misses being stable by 0.21 eV where it comes nearest. In that state, with one unpaired electron and 76% of the atoms' spin on one Se and one O, it has 3 O at 2.60 to 2.97 Å, 4 Y at 2.64 to 2.73 Å and 3 F at 2.74 to 2.76 Å, where F had 4 Y at 2.43 Å, 3 F at 2.59 Å and 3 O at 2.72 Å.", "At a charge of +5 the correction for the cell's size is 2.9 eV. It takes the charge as a point, and hasn't been tested here at so high a charge, so what rests on that state is less sure than usual.", "HSE06 often makes so wide a gap too narrow, by a few tenths of an eV or, in the widest, by over 2 eV, so levels may lie further from one edge or both than is given, and one just inside the true gap may be missed.", "At a charge of +5 it has moved so far that it is really an interstitial beside a vacancy."], "on DD-RSH-CAM": ["Our DFT code then relaxed the perfect cell and seven of the defect's structures in DD-RSH-CAM, on the same lattice. The perfect cell's atoms moved by up to 0.01 Å, which gained 0.02 eV, and the defect's structures were given the same moves beforehand. The valence-band top and the gap of 8.52 eV are DD-RSH-CAM's by our DFT code for the crystal's own cell, whose atoms were relaxed likewise, but on a k-mesh and with its symmetry kept. That hardly changed the gap. DD-RSH-CAM's share of exact exchange falls from 100% at short range to 31% at long range, which is the inverse of the crystal's electronic permittivity, and is half way between at 0.3 Å.", "At each structure's end our DFT code searched for a lower electronic state, with the net spin free. The atoms were held in that search, so it can miss a state that is lower only once they have moved. For the states that count it found none more than 0.03 eV lower.", "With r²SCAN, VASP also relaxed the states that are stable or nearly so in a larger supercell, of 132 atoms whose images lie 12.8 Å apart, and corrected them likewise. That changed their energies by −0.01 eV at +5, −0.06 eV at +4, −0.05 eV at +3, +0.09 eV at +2, −0.02 eV at +1, −0.06 eV at 0 and −0.14 eV at −1. DD-RSH-CAM wasn't run in that cell, and its energies at those charges are given the same changes. Any other charge takes the change of the nearest one that was repeated.", "As the Fermi level rises through the gap, the defect's charge goes from +5 to +1, then −1. (+5/+1) lies 3.14 eV above the valence-band top and 5.38 eV below the conduction-band bottom. It takes more than one electron at once (negative U), and there the charge +4 lies 0.72 eV higher, +3 lies 0.15 eV higher and +2 lies 0.60 eV higher. (+1/−1) lies 3.79 eV above the valence-band top and 4.74 eV below the conduction-band bottom. It takes more than one electron at once (negative U), and there the charge 0 lies 0.27 eV higher.", "Counting from the valence-band top, the study from r²SCAN's energies, in HSE06's gap of 6.6 eV, has (+5/+3) at 1.77 eV; (+3/+1) at 1.83 eV; (+1/−1) at 2.56 eV. That puts (+5/+3) 4.87 eV, (+3/+1) 4.81 eV and (+1/−1) 4.08 eV below HSE06's conduction-band bottom.", "At a charge of −1, it has 4 Y at 2.58 to 2.64 Å, 3 F at 2.79 to 2.82 Å and 3 O at 2.94 to 2.98 Å, where F had 4 Y at 2.43 Å, 3 F at 2.59 Å and 3 O at 2.72 Å. At a charge of +1, it has 1 O at 1.83 Å, 2 Y at 2.59 Å and 2 F at 2.73 to 2.77 Å, where F had 4 Y at 2.43 Å, 3 F at 2.59 Å and 3 O at 2.72 Å (of which 2 Y are now 2.85 to 3.04 Å away, 2 O are now 3.09 Å away and 1 F is now 2.84 Å away), and lies 0.7 Å off the site. At a charge of +5, it has 4 O at 1.69 to 2.60 Å, where F had 4 Y at 2.43 Å, 3 F at 2.59 Å and 3 O at 2.72 Å (of which 4 Y are now 2.78 to 4.75 Å away and 3 F are now 4.11 to 4.20 Å away), and lies 2.3 Å off the site, and 2 O atoms have moved 0.8 Å towards the defect's site.", "At a charge of +3 it can rearrange, but the best such structure that was found misses being stable by 0.15 eV where it comes nearest: it has 3 O at 1.79 to 2.69 Å, where F had 4 Y at 2.43 Å, 3 F at 2.59 Å and 3 O at 2.72 Å (of which 4 Y are now 2.74 to 4.63 Å away and 3 F are now 3.80 to 3.91 Å away), and lies 2.1 Å off the site.", "The defect's own relaxation in DD-RSH-CAM gained 0.29 eV at +5, 0.24 eV at +4, 0.23 eV at +3, 0.08 eV at +2, 0.06 eV at +1, 0.04 eV at 0 and 0.03 eV at −1.", "The following capture's numbers are only for information, and aren't settled, since one of its two states isn't counted as stable. At a charge of 0 the defect can capture an electron from the conduction-band bottom, which frees 5.00 eV. The atoms then move, by 3.2 amu^½ Å in mass-weighted distance, and give 1.43 eV to phonons, so the emission peaks at 3.57 eV. Of that relaxation, 0.45 eV is the correction for the cell's size, mostly for the ions' polarisation beyond it. The motion and its forces are only those within the cell. By the forces that set off that motion, the phonons' mean energy is 54 meV, and so the Huang–Rhys factor is 27. That makes the band 0.65 eV wide at half its height in the cold, and 0.74 eV at 300 K. The two states' parabolas cross 2.2 eV up, which is the classical barrier to capture without light. Any error in DD-RSH-CAM's gap passes into these energies. This capture is at the level (0/−1), 3.52 eV above the valence-band top and 5.00 eV below the conduction-band bottom. That isn't among the levels above, since the state at a charge of 0 misses being stable by 0.27 eV where it comes nearest. In that state, with one unpaired electron and 81% of the atoms' spin on one Se and one O, it has 3 O at 2.56 to 2.99 Å, 4 Y at 2.64 to 2.76 Å and 3 F at 2.75 to 2.81 Å, where F had 4 Y at 2.43 Å, 3 F at 2.59 Å and 3 O at 2.72 Å.", "At a charge of +5 the correction for the cell's size is 3.0 eV. It takes the charge as a point, and hasn't been tested here at so high a charge, so what rests on that state is less sure than usual.", "In our tests on oxides of Zn, Cd or main-group metals, DD-RSH-CAM's gap was usually wider than the measured one, in nine of them by 0.7 eV on average. So this gap may be too wide, and levels may lie nearer one edge or both than is given.", "At a charge of +5 it has moved so far that it is really an interstitial beside a vacancy."]}, "run_times": ["HSE06 single point, with a search for lower states, in our DFT code, 2 runs (66 atoms): 251 to 265 s each on 8 vCPUs (AMD EPYC, Intel Xeon).", "HSE06 relaxation, with a search for lower states, in our DFT code, 8 runs (66 atoms): 174 to 1,235 s each on 8 vCPUs (AMD EPYC, Intel Xeon).", "HSE06 band edges of the host in our DFT code (6 atoms): 12 s on 16 vCPUs (AMD EPYC).", "HSE06 relaxation of the host's own cell in our DFT code (6 atoms): 43 s on 8 vCPUs (AMD EPYC).", "HSE06 band edges of the host in our DFT code (6 atoms): 22 s on 8 vCPUs (AMD EPYC).", "DD-RSH-CAM single point, with a search for lower states, in our DFT code, 2 runs (66 atoms): 210 to 415 s each on 8 vCPUs (AMD EPYC, Intel Xeon).", "DD-RSH-CAM relaxation, with a search for lower states, in our DFT code, 8 runs (66 atoms): 368 to 3,387 s each on 8 vCPUs (AMD EPYC, Intel Xeon).", "DD-RSH-CAM band edges of the host in our DFT code (6 atoms): 27 s on 16 vCPUs (AMD EPYC).", "DD-RSH-CAM relaxation of the host's own cell in our DFT code (6 atoms): 59 s on 8 vCPUs (AMD EPYC).", "DD-RSH-CAM band edges of the host in our DFT code (6 atoms): 104 s on 8 vCPUs (Intel Xeon).", "HSE06 single point of a reference in our DFT code, 2 runs (2 to 3 atoms): 5 to 26 s each on 8 vCPUs (AMD EPYC).", "r²SCAN single point, with a search for lower states, in our DFT code, 5 runs (66 atoms): 31 to 85 s each on 8 vCPUs (AMD EPYC).", "r²SCAN single point of a reference in our DFT code, 2 runs (2 to 3 atoms): 5 to 14 s each on 8 vCPUs (AMD EPYC, Intel Xeon).", "G₀W₀ of the host in our DFT code (6 atoms): 42 s on 16 vCPUs (AMD EPYC).", "G₀W₀ of a doped supercell in our DFT code, 4 runs (66 atoms): 75 to 91 s each on 16 vCPUs (AMD EPYC, Intel Xeon)."]}